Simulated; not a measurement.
{"formula": "Sr5Rh14B10", "space_group": "Fmmm", "property": "relaxed structure and formation energy", "method": {"name": "r²SCAN", "program": "dft", "known_error": "On alloys and other crystals with few anions or none in our tests, it missed measured formation enthalpies by 0.05 eV per atom and volumes by 1.5% on average. Its competing phases and elements may have used one too. Put on one zero, their energies agreed within 0.13 meV per atom in nine of ten, but about one magnetic run in fifty ended in another state."}, "notes": ["A learned potential took the relaxation's first steps, and DFT finished it. No distortion of lower symmetry was looked for, except any that an order of spins or orbitals brings, so the crystal may be unstable against one.", "The hull is built from a list of measured and predicted phases of these elements, in the same method. Most of those were relaxed by a learned potential and then loosely by DFT, which in a few left the potential's cell as it was.", "In our tests the cohesive energies of 22 transition metals missed by 0.4 eV per atom on average, and a compound carries its elements' errors in proportion.", "The states at the Fermi level are averaged over about 0.1 eV.", "A label such as Sr1 counts that element's sites, in the structure's order.", "Our list of phases has no other structure of this formula, so none was compared."], "values": {"formation_energy_eV_per_atom": -0.626, "energy_above_hull_meV_per_atom": 0, "cohesive_energy_eV_per_atom": 5.7, "band_gap_eV": 0.0, "states_at_fermi_level_per_eV_per_atom": 0.18, "unenhanced_sommerfeld_coefficient_mJ_per_K2_per_mol_of_atoms": 0.42, "density_g_per_cm3": 8.27, "volume_Å3_per_atom": 13.76, "magnetic_order": "none", "dimensions_of_bonding": 3, "is_polar": false, "nearest_neighbours_Å": {"Rh–B": 2.14, "Sr–B": 3.0, "Sr–Sr": 3.01}, "neighbours": {"Sr1 and Sr2": "2 Sr at 3.01 to 3.08 Å, 12 Rh at 3.13 to 3.23 Å and 6 B at 3.25 to 3.31 Å", "Sr3": "8 B (2 at 3.00, 4 at 3.26 and 2 at 3.31 Å), 10 Rh (4 at 3.05, 2 at 3.27 and 4 at 3.32 Å) and 3 Sr (1 at 3.08 and 2 at 3.59 Å)", "Rh1": "4 B at 2.14 Å, 4 Rh (2 at 2.80 and 2 at 2.84 Å) and 4 Sr at 3.05 Å", "Rh2": "4 B (2 at 2.16 and 2 at 2.21 Å), 5 Rh (4 at 2.84 and 1 at 2.94 Å) and 4 Sr (2 at 3.13 and 2 at 3.27 Å)", "Rh3, Rh4 and Rh5": "4 B at 2.18 to 2.19 Å, 6 Rh at 2.80 to 2.94 Å and 4 Sr at 3.15 to 3.32 Å", "B1 and B2": "6 Rh at 2.18 to 2.21 Å and 3 Sr at 3.25 to 3.31 Å", "B3": "5 Rh (2 at 2.14, 1 at 2.16 and 2 at 2.18 Å) and 4 Sr (1 at 3.00, 2 at 3.26 and 1 at 3.31 Å)"}, "lowest_mixture_of_other_formulas": [{"formula": "Sr3Rh8B6", "space_group": "Fmmm", "share_of_atoms": 0.586, "formation_energy_eV_per_atom": -0.632, "structure_is_from": "the Materials Project"}, {"formula": "SrRh3B2", "space_group": "P6/mmm", "share_of_atoms": 0.414, "formation_energy_eV_per_atom": -0.608, "structure_is_by_analogy": true}], "energy_above_that_mixture_meV_per_atom": -4}, "measured": ["Measured at an unlisted temperature: a = 5.601 Å, b = 9.845 Å and c = 28.903 Å (Jung, Journal of the Less Common Metals, 1984; COD 1511377). The relaxed volume is 0.1% larger. In the measured cell, the relaxed fractional coordinates put every atom within 0.04 Å of its measured place.", "Measured: volume 13.74 Å³/atom (diffraction)."], "structure": {"cell": {"a": 5.607, "b": 9.872, "c": 28.833}, "sites": [["Sr", "4a", 0, 0, 0], ["Sr", "8i", 0, 0, 0.1044], ["Sr", "8i", 0, 0, 0.2111], ["Rh", "8f", 0.25, 0.25, 0.25], ["Rh", "8i", 0, 0, 0.3474], ["Rh", "8i", 0, 0, 0.4495], ["Rh", "16j", 0.25, 0.25, 0.0507], ["Rh", "16j", 0.25, 0.25, 0.1515], ["B", "8h", 0, 0.3339, 0], ["B", "16m", 0, 0.1653, 0.3989], ["B", "16m", 0, 0.1659, 0.2983]], "relaxed_in": "r²SCAN", "before_relaxation": {"source": "a measured one from the Crystallography Open Database", "space_group": "Fmmm", "cell": {"a": 5.601, "b": 9.845, "c": 28.903}, "sites": [["Sr", "4a", 0, 0, 0], ["Sr", "8i", 0, 0, 0.1045], ["Sr", "8i", 0, 0, 0.2107], ["Rh", "8f", 0.25, 0.25, 0.25], ["Rh", "8i", 0, 0, 0.3471], ["Rh", "8i", 0, 0, 0.4497], ["Rh", "16j", 0.25, 0.25, 0.0507], ["Rh", "16j", 0.25, 0.25, 0.1517], ["B", "8h", 0, 0.335, 0], ["B", "16m", 0, 0.164, 0.3985], ["B", "16m", 0, 0.168, 0.2992]]}}, "notes_on_the_results": {"notes": ["The formation energy is relative to fcc Sr (ferromagnetic in r²SCAN, unlike the real metal; the moments lower it by about 8 meV per atom), fcc Rh and α-rhombohedral B.", "The relaxed crystal is itself among the listed phases, one from the Materials Project, and the Materials Project or the COD lists a sample in its space group.", "No lower state came from starting with parallel spins."]}, "run_times": {"relaxation_and_ground_state": ["The learned potential PET-MAD, first guess at the structure, which DFT may not use (29 atoms): 13 s on 4 vCPUs (AMD EPYC).", "r²SCAN single point, 5 runs (29 atoms): from 9 s (80 k-points, light settings) to 32 s (225 k-points) on 16 vCPUs (AMD EPYC), summing to 97 s.", "r²SCAN relaxation (29 atoms, 120 k-points, 5 steps): 28 s on 16 vCPUs (AMD EPYC).", "r²SCAN single point with band energies (29 atoms, 120 k-points, bands at 110 k-points): 43 s on 16 vCPUs (AMD EPYC).", "Together these used 46 vCPU-minutes."]}}